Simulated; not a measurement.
{"formula": "Si2ON2", "space_group": "Cmc2_1", "property": "relaxed structure and ground state", "method": {"name": "PBE0", "program": "dft", "in_general": "The crystal is relaxed with density functional theory in a plane-wave PAW code, using PBE0, a hybrid functional with a quarter of exact exchange, with spin. DFT starts from a learned potential's guess (PET-MAD or PET-OMat) where that lies near the starting structure, and from the starting structure too where the guess goes far. A few collinear magnetic orders are tried wherever a moment survives, and the relaxation keeps the starting symmetry unless such an order lowers it. All this is at 0 K, for perfectly ordered crystals, without zero-point energy, spin–orbit coupling, a Hubbard U or long-range dispersion forces. Here r²SCAN relaxes each crystal first and searches its magnetic orders. PBE0 then relaxes it again on a coarser k-mesh, and its energy is corrected to the usual mesh by the change that r²SCAN shows between the two. In HSE06, where we tested it, that leaves an error of about 2 meV per atom in an insulator, and up to 20 in a metal. Where both functionals give a crystal no moments and a gap of over 0.15 eV, and r²SCAN shows that the coarser mesh displaces its structure, that is corrected in the same way."}, "structure": {"cell": {"a": 8.886, "b": 5.508, "c": 4.858}, "sites": [["Si", "8b", 0.1771, 0.1501, 0], ["O", "4a", 0, 0.2067, 0.0487], ["N", "8b", 0.2198, 0.1235, 0.6559]], "relaxed_in": "PBE0", "starting_structure": "a measured one from the Crystallography Open Database", "before_relaxation": {"space_group": "Cmc2_1", "cell": {"a": 8.872, "b": 5.492, "c": 4.849}, "sites": [["Si", "8b", 0.1768, 0.1511, 0], ["O", "4a", 0, 0.2127, 0.0515], ["N", "8b", 0.219, 0.1229, 0.6548]]}}, "values": {"volume_Å3_per_atom": 11.89, "density_g_per_cm3": 2.8, "formation_energy_eV_per_atom": -1.741, "band_gap_eV": 7.33, "least_direct_gap_eV": 7.33, "magnetic_order": "none"}, "measured": ["Measured at an unlisted temperature: a = 8.872 Å, b = 5.492 Å and c = 4.849 Å (Sjöberg et al., Acta Crystallographica C, 1991; COD 2000185). The relaxed volume is 0.6% larger. In the measured cell, the relaxed fractional coordinates put every atom within 0.04 Å of its measured place."], "notes_on_the_results": {"notes": ["Relaxed Si₂ON₂: space group Cmc2_1, 10 atoms in the primitive cell, 11.89 Å³ per atom, 2.80 g/cm³", "Neighbours: Si has 1 O at 1.62 Å and 3 N (2 at 1.72 and 1 at 1.73 Å) [SiON₃ tetrahedron]. O has 2 Si at 1.62 Å (152° apart). N has 3 Si (2 at 1.72 and 1 at 1.73 Å). The shortest Si–Si distance is 2.94 Å.", "Formation energy: −1.741 eV per atom, from Si (space group Fd-3m), O₂ molecules and N₂ molecules.", "Magnetism: no moments.", "r²SCAN had relaxed the crystal to 11.87 Å³ per atom.", "Band gap (PBE0): 7.33 eV, direct, at Γ. On this structure r²SCAN's gap is 5.58 eV, and direct."]}, "run_times": {"this_calculation": ["r²SCAN single point, 4 runs (10 atoms): from 3 s (36 k-points) to 7 s (72 k-points, spin-polarised) on 4 vCPUs, summing to 22 s.", "r²SCAN relaxation (10 atoms, 72 k-points, 6 steps): 13 s on 4 vCPUs (Intel Xeon Platinum 8259CL).", "PBE0 relaxation (10 atoms, 36 k-points, 5 steps): 13 s on 16 vCPUs (AMD EPYC).", "r²SCAN single point with band energies, 2 runs (10 atoms, 72 k-points): 4 s (bands at 4 k-points) and 9 s (bands at 100 k-points) on 4 vCPUs (AMD EPYC).", "PBE0 single point (10 atoms, 60 k-points): 15 s on 16 vCPUs (AMD EPYC).", "Together these used 11 vCPU-minutes."]}}